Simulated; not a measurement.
{"series": "A metal's adatom takes a ligand from the terrace and desorbs (the element that it takes: F; the atoms of that element that it already has: 0; its other ligands, which are O atoms: 2; the atoms of that element on the cell's terrace: 4)", "what_changes": "the metal and its face", "about": "These values are gathered from the members' own records, and the series may have further members that aren't given here. A pair of members is compared in the methods that have both. The methods disagree on it if two put it in opposite orders, each by more than any stated margin, and it's otherwise too close to tell if one is within that margin. Signs are counted likewise. A percentage is null where the mean size is within the margin. Agreement between methods doesn't show that they're right.", "quantities": [{"quantity": "the barrier to the ligand's uptake, from the lowest earlier minimum, in eV", "methods_and_checks": [{"for": ["Mo on Mo(110)", "Ru on Ru(0001)", "W on W(110)"], "about": "Plane-wave PAW DFT on slabs in the DFT code, with no zero-point terms. A learned potential proposed the structures, r²SCAN+rVV10 converged them, and any other method is a single point on those. This sort of step hasn't been checked against measurements. In a related check of 14 measured bonds of H, O, Cl and I atoms to metals, r²SCAN+rVV10 overbound by a mean 12% (28% in the four with a halogen), where RPBE erred by 5%. RPBE has no dispersion term, so can put a state that dispersion binds, as it does a large adsorbed molecule, far too high. The methods' agreement is therefore also counted without it. Each member's path starts from just one arrangement. So a difference of several tenths of an eV, or as much as a barrier itself, may only reflect the side from which the ligand comes, or a missed path."}, {"for": ["Ru on Ru(10-10)"], "about": "Plane-wave PAW DFT on slabs in the DFT code, with no zero-point terms. A learned potential proposed the structures, r²SCAN+rVV10 converged them, and any other method is a single point on those. This sort of step hasn't been checked against measurements. In a related check of 14 measured bonds of H, O, Cl and I atoms to metals, r²SCAN+rVV10 overbound by a mean 12% (28% in the four with a halogen), where RPBE erred by 5%. The methods' agreement is therefore also counted without them. Each member's path starts from just one arrangement. So a difference of several tenths of an eV, or as much as a barrier itself, may only reflect the side from which the ligand comes, or a missed path."}], "members": [{"member": "Mo on Mo(110)", "note": "Its own record lists a doubt. It counts from a form of the surface 0.24 eV below the prepared one. One of its adsorbed product's ligands still sits in a hollow of the terrace.", "r²SCAN+rVV10": 0.77, "rev-vdW-DF2": 0.67, "RPBE": 0.57}, {"member": "Ru on Ru(0001)", "note": "Only a part of the step has a saddle. It counts from a form of the surface 0.13 eV below the prepared one."}, {"member": "Ru on Ru(10-10)", "note": "Its own record lists a doubt. It counts from a form of the surface 0.11 eV below the prepared one. At the barrier's saddle another adsorbed F moves most.", "r²SCAN+rVV10": 0.5, "rev-vdW-DF2": 0.45}, {"member": "W on W(110)", "note": "Its own record lists a doubt. It counts from a form of the surface 0.20 eV below the prepared one. One of its adsorbed product's ligands still sits in a hollow of the terrace. The barrier counts from before a move of 1.7 Å to the path's start, whose own saddle wasn't located. Its path ends 0.17 eV above the lowest adsorbed product found. ", "rev-vdW-DF2": 1.12, "RPBE": 1.22}]}, {"quantity": "the reaction energy of the ligand's uptake, to the lowest adsorbed product found, in eV", "methods_and_checks": [{"for": ["Mo on Mo(110)", "Ru on Ru(0001)", "W on W(110)"], "about": "Plane-wave PAW DFT on slabs in the DFT code, with no zero-point terms. A learned potential proposed the structures, r²SCAN+rVV10 converged them, and any other method is a single point on those. This sort of step hasn't been checked against measurements. In a related check of 14 measured bonds of H, O, Cl and I atoms to metals, r²SCAN+rVV10 overbound by a mean 12% (28% in the four with a halogen), where RPBE erred by 5%. RPBE has no dispersion term, so can put a state that dispersion binds, as it does a large adsorbed molecule, far too high. The methods' agreement is therefore also counted without it."}, {"for": ["Ru on Ru(10-10)"], "about": "Plane-wave PAW DFT on slabs in the DFT code, with no zero-point terms. A learned potential proposed the structures, r²SCAN+rVV10 converged them, and any other method is a single point on those. This sort of step hasn't been checked against measurements. In a related check of 14 measured bonds of H, O, Cl and I atoms to metals, r²SCAN+rVV10 overbound by a mean 12% (28% in the four with a halogen), where RPBE erred by 5%. The methods' agreement is therefore also counted without them."}], "members": [{"member": "Mo on Mo(110)", "note": "Its own record lists a doubt. It counts from a form of the surface 0.24 eV below the prepared one. One of its adsorbed product's ligands still sits in a hollow of the terrace.", "r²SCAN+rVV10": 0.11, "rev-vdW-DF2": 0.0, "RPBE": -0.23}, {"member": "Ru on Ru(0001)", "note": "Its own record lists a doubt. It counts from a form of the surface 0.13 eV below the prepared one.", "r²SCAN+rVV10": -0.16, "rev-vdW-DF2": -0.23, "RPBE": -0.4}, {"member": "Ru on Ru(10-10)", "note": "Its own record lists a doubt. It counts from a form of the surface 0.11 eV below the prepared one.", "r²SCAN+rVV10": 0.39, "rev-vdW-DF2": 0.4}, {"member": "W on W(110)", "note": "Its own record lists a doubt. It counts from a form of the surface 0.20 eV below the prepared one. One of its adsorbed product's ligands still sits in a hollow of the terrace.", "r²SCAN+rVV10": -0.14, "rev-vdW-DF2": -0.12, "RPBE": -0.19}]}, {"quantity": "the desorption energy of the lowest adsorbed product found, in eV", "methods_and_checks": [{"for": ["Mo on Mo(110)", "Ru on Ru(0001)", "W on W(110)"], "about": "Plane-wave PAW DFT on slabs in the DFT code, with no zero-point terms. A learned potential proposed the structures, r²SCAN+rVV10 converged them, and any other method is a single point on those. This sort of step hasn't been checked against measurements. In a related check of 14 measured bonds of H, O, Cl and I atoms to metals, r²SCAN+rVV10 overbound by a mean 12% (28% in the four with a halogen), where RPBE erred by 5%. RPBE has no dispersion term, so can put a state that dispersion binds, as it does a large adsorbed molecule, far too high. The methods' agreement is therefore also counted without it."}, {"for": ["Ru on Ru(10-10)"], "about": "Plane-wave PAW DFT on slabs in the DFT code, with no zero-point terms. A learned potential proposed the structures, r²SCAN+rVV10 converged them, and any other method is a single point on those. This sort of step hasn't been checked against measurements. In a related check of 14 measured bonds of H, O, Cl and I atoms to metals, r²SCAN+rVV10 overbound by a mean 12% (28% in the four with a halogen), where RPBE erred by 5%. The methods' agreement is therefore also counted without them."}], "members": [{"member": "Mo on Mo(110)", "note": "Its own record lists a doubt. One of its adsorbed product's ligands still sits in a hollow of the terrace.", "r²SCAN+rVV10": 5.82, "rev-vdW-DF2": 5.37, "RPBE": 3.82}, {"member": "Ru on Ru(0001)", "note": "Its own record lists a doubt.", "r²SCAN+rVV10": 4.97, "rev-vdW-DF2": 4.55, "RPBE": 3.07}, {"member": "Ru on Ru(10-10)", "note": "Its own record lists a doubt.", "r²SCAN+rVV10": 5.72, "rev-vdW-DF2": 5.22}, {"member": "W on W(110)", "note": "Its own record lists a doubt. One of its adsorbed product's ligands still sits in a hollow of the terrace.", "r²SCAN+rVV10": 5.9, "rev-vdW-DF2": 5.33, "RPBE": 3.94}]}, {"quantity": "the reaction energy, to the product in the gas, in eV", "methods_and_checks": [{"for": ["Mo on Mo(110)", "Ru on Ru(0001)", "W on W(110)"], "about": "Plane-wave PAW DFT on slabs in the DFT code, with no zero-point terms. A learned potential proposed the structures, r²SCAN+rVV10 converged them, and any other method is a single point on those. This sort of step hasn't been checked against measurements. In a related check of 14 measured bonds of H, O, Cl and I atoms to metals, r²SCAN+rVV10 overbound by a mean 12% (28% in the four with a halogen), where RPBE erred by 5%. RPBE has no dispersion term, so can put a state that dispersion binds, as it does a large adsorbed molecule, far too high. The methods' agreement is therefore also counted without it."}, {"for": ["Ru on Ru(10-10)"], "about": "Plane-wave PAW DFT on slabs in the DFT code, with no zero-point terms. A learned potential proposed the structures, r²SCAN+rVV10 converged them, and any other method is a single point on those. This sort of step hasn't been checked against measurements. In a related check of 14 measured bonds of H, O, Cl and I atoms to metals, r²SCAN+rVV10 overbound by a mean 12% (28% in the four with a halogen), where RPBE erred by 5%. The methods' agreement is therefore also counted without them."}], "members": [{"member": "Mo on Mo(110)", "note": "Its own record lists a doubt. It counts from a form of the surface 0.24 eV below the prepared one. One of its adsorbed product's ligands still sits in a hollow of the terrace.", "r²SCAN+rVV10": 5.92, "rev-vdW-DF2": 5.37, "RPBE": 3.58}, {"member": "Ru on Ru(0001)", "note": "Its own record lists a doubt. It counts from a form of the surface 0.13 eV below the prepared one.", "r²SCAN+rVV10": 4.8, "rev-vdW-DF2": 4.33, "RPBE": 2.67}, {"member": "Ru on Ru(10-10)", "note": "Its own record lists a doubt. It counts from a form of the surface 0.11 eV below the prepared one.", "r²SCAN+rVV10": 6.11, "rev-vdW-DF2": 5.62, "RPBE": 4.05}, {"member": "W on W(110)", "note": "Its own record lists a doubt. It counts from a form of the surface 0.20 eV below the prepared one. One of its adsorbed product's ligands still sits in a hollow of the terrace.", "r²SCAN+rVV10": 5.75, "rev-vdW-DF2": 5.21, "RPBE": 3.76}], "agreement": {"margin": 0.03, "all methods but RPBE": {"on_each_member's_sign": {"agree": 4, "disagree": 0}, "on_each_pair's_order": {"agree": 6, "disagree": 0}}, "all methods": {"on_each_member's_sign": {"agree": 4, "disagree": 0}, "on_each_pair's_order": {"agree": 5, "disagree": 1}}, "rev-vdW-DF2 against r²SCAN+rVV10": {"on_each_member's_sign": {"agree": 4, "disagree": 0}, "on_each_pair's_order": {"agree": 6, "disagree": 0}, "mean_difference": -0.512, "mean_absolute_difference_as_percent_of_the_mean_size": 9.1, "mean_absolute_difference_in_changes_between_members_as_percent_of_their_mean_size": 7.1}, "RPBE against r²SCAN+rVV10": {"on_each_member's_sign": {"agree": 4, "disagree": 0}, "on_each_pair's_order": {"agree": 5, "disagree": 1}, "mean_difference": -2.13, "mean_absolute_difference_as_percent_of_the_mean_size": 37.7, "mean_absolute_difference_in_changes_between_members_as_percent_of_their_mean_size": 27.3}}}]}